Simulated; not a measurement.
{"formula": "Na2Ba2UO2S4", "space_group": "P-1", "property": "point defect", "of": {"defect": "Ba vacancy"}, "method": {"name": "HSE06 supercell at one k-point, with the atoms held where r²SCAN left them after a search in PBEsol, and corrected for its size", "program": "VASP 6.6.1, with our DFT code for the band gap and the permittivities, and pydefect 0.10.1 for the correction"}, "notes": ["Charges from +4 to −2 were calculated, in a supercell of 55 atoms whose images lie 10.6 Å apart. There, at one mean-value k-point, away from Γ, VASP relaxed 46 defect structures with PBEsol, and then, with r²SCAN, the best at each charge that the defect held. A relaxation stops, often at its first step in the second functional, once it is predicted to gain under 4 meV more in the first or 8 meV in the second, and that gain is counted. One that runs out of steps may have up to 50 meV left. The size correction (after Kumagai and Oba) uses a static permittivity of 10.6 to 15.3 by axis.", "The remaining notes are on the crystal's structure and ground state.", "The gap in r²SCAN is typically 20 to 30% too narrow, by our tests."], "caution": "Some of these results are doubtful; see the notes after them.", "values": {"host_band_gap_eV": 2.56, "stable_charges": null, "transition_levels": [{"charges": "+4/+2", "above_valence_band_eV": 0.11, "below_conduction_band_eV": 2.45}, {"charges": "+2/0", "above_valence_band_eV": null, "below_conduction_band_eV": null}, {"charges": "0/-2", "above_valence_band_eV": 1.29, "below_conduction_band_eV": 1.27}]}, "structure": {"cell": {"a": 6.394, "b": 6.744, "c": 6.793, "alpha": 81.21, "beta": 67.13, "gamma": 72.77}, "sites": [["Na", "2i", 0.1291, 0.4063, 0.2104], ["Ba", "2i", 0.4187, 0.8095, 0.3247], ["U", "1a", 0, 0, 0], ["O", "2i", 0.2353, 0.0845, 0.0445], ["S", "2i", 0.1016, 0.1988, 0.6177], ["S", "2i", 0.319, 0.6576, 0.8196]], "relaxed_in": "r²SCAN", "starting_structure": "a measured one from the Crystallography Open Database"}, "ground_state": {"method": "r²SCAN", "program": "our DFT code", "energy_above_hull_meV_per_atom": 0, "magnetic_order": "none"}, "notes_on_the_results": {"notes": ["VASP then ran HSE06 on seven of the defect's structures and on the perfect cell, with the atoms held. Those are the states that were stable in r²SCAN or might become so, and the hybrid hasn't tested any other charge. The valence-band top is the perfect cell's highest level, moved by r²SCAN's step from its k-point to the true top, and the gap of 2.6 eV is HSE06's by our DFT code. These values leave out spin–orbit coupling, which narrows the ground state's gap by 0.07 eV.", "As the Fermi level rises through the gap, the defect's charge seems to go from +4 to +2, then 0, then −2. (+4/+2) lies 0.11 eV above the valence-band top and 2.45 eV below the conduction-band bottom. It takes more than one electron at once (negative U), and there the charge +3 lies 0.21 eV higher. (+2/0) isn't settled: at a charge of +1, its electron might trap itself in so polar a crystal, and no distortion that would trap it was calculated. Whatever that state's energy, the charges +2 and 0 cross 0.91 eV above the valence-band top and 1.65 eV below the conduction-band bottom. The charge of 0 may not be stable at all, since the state at a charge of +1 may lie lower. (0/−2) lies 1.29 eV above the valence-band top and 1.27 eV below the conduction-band bottom. It takes more than one electron at once (negative U), and there the charge −1 lies 0.14 eV higher.", "Counting from the valence-band top, the study from r²SCAN's energies, in the same gap, has (+2/0) unsettled at 0.77 eV; (0/−2) at 1.16 eV.", "At a charge of −2, its 2 nearest O (at first 2.79 Å away) move about 0.1 Å outwards, and its 5 nearest S (at first 3.20 to 3.23 Å away) move by 0.1 to 0.3 Å outwards. At a charge of 0, one S atom nearby moves 1.1 Å away from the site, and then has 1 S at 2.13 Å, while one other S atom moves 0.8 Å towards the site. At a charge of +2, one S atom nearby moves 3.0 Å, into the empty site, and then has 2 S at 2.06 to 2.10 Å. At a charge of +4, one S atom nearby moves 3.7 Å, into the empty site, and then has 3 S at 2.08 to 2.10 Å.", "At a charge of 0 or above, the vacancy's holes can bond the anions around it in many ways. So further starting structures brought those anions together, or moved one towards the empty site. The most promising new structures, if any, were also relaxed in r²SCAN, and count where it finds them clearly lower. A still lower one isn't ruled out. Much of the conduction-band bottom lies on U, whose 5f levels r²SCAN misplaces, so the defect's levels are less sure than usual. That near the valence-band top, and at so high a charge, (+4/+2) may not lie in the gap at all, given the error of the correction for the cell's size.", "At a charge of +4 it has in effect become S on Ba's site beside a vacancy of S. No barrier to that change was calculated, so a plain vacancy may persist, with other levels. Only the nearest neighbours are listed, so longer bonds may be left out.", "In the study in r²SCAN, the last hole at a charge of +4 is bound hardly more deeply, if at all, than one that traps itself in the perfect crystal, which gains 0.33 eV with its self-interaction avoided. So it may belong or pass to the host, and that charge may not be stable. HSE06 often makes so wide a gap too narrow, by a few tenths of an eV or, in the widest, by over 2 eV, so levels may lie further from one edge or both than is given, and one just inside the true gap may be missed."], "on_the_method": {"known_error": "This sort of defect wasn't checked systematically, but donors' levels deeper than 0.1 eV were 0.3 eV from measured ones on average, and anion vacancies' 0.5 eV."}}, "run_times": {"this_property": ["Our DFT code, r²SCAN single point (11 atoms, 36 k-points): 7 s on 4 vCPUs (AMD EPYC).", "Our DFT code, HSE06 single point with band energies (11 atoms, 75 k-points, bands at 4 k-points): 3.0 min on 32 vCPUs (AMD EPYC).", "Our DFT code, r²SCAN single point with band energies (11 atoms, 80 k-points, bands at 4 k-points): 20 s on 4 vCPUs (AMD EPYC).", "Our DFT code, r²SCAN DFPT Γ-point phonons, permittivity and Born charges with their ground state (11 atoms, 120 k-points, 288-point k-mesh for the field's response in a reduced basis, 8×8×8 k-mesh for the sum of the electric susceptibility): 7.3 min on 16 vCPUs (AMD EPYC).", "pydefect, finite-size charge corrections, 48 runs: 2 to 4 s each on 4 vCPUs, summing to 1.8 min.", "Its runs, timed or not, include those on the perfect crystal, and the semilocal search for the defect's structures."]}}